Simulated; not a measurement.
{"formula": "La2Ni5Zn2", "space_group": "R-3m", "property": "orbital make-up of the electronic states", "method": {"name": "r²SCAN, with Löwdin's projections of the states", "program": "our DFT code", "known_error": "In our tests on 61 crystals, our DFT code and VASP agreed within 0.05 eV on a centre and 1 point on a share nine times in ten, but another choice of orbitals often changes a share by 10 to 60% of itself, and typically moves a centre by 0.1 eV, or by 0.3 for an early metal's d and 0.7 for a metal's p."}, "notes": ["Our DFT code projects the states on free atoms' orbitals, made orthogonal by Löwdin's method, and our own script averages over energy, so counts and shares are approximate.", "A shell's centre is the mean energy of the middle 80% of its filled states, over all its element's atoms, and its marks are the means around their 10% and 90% points. Its count includes its share of the bonds, so a formally empty shell has one too.", "In our tests against measurement (in arXiv:1505.05245 and arXiv:2007.11150), r²SCAN put the d states of Zn and Cd 1.6 to 3.2 eV too high.", "Energies are from the Fermi level, and states are counted down to −12 eV, or −17 for La 5d and Zn 3d. A shell may have gaps between its marks, so its centre is a mean and needn't be a level. Weight in a distant band can pull a mark far out, and the centre too.", "Densities of states are of both spins, and are converged to about 5%, except beside narrow peaks and in dips. Those at the Fermi level are averaged over about 0.1 eV, so beside a steep edge they take in its tail.", "The rest of the states lies in shells that aren't named, such as most elements' outer s, or in no orbital, as between the atoms. Most metals' empty p shells aren't projected on, so their neighbours' counts and shares take in part of that weight.", "The d shell of La is wide enough to take in part of the neighbours' states, so its weight in the filled states and at the Fermi level can be too high.", "The f shell of La is empty in the free atom, so its count is mixed in from other states, and its weight in the filled states and at the Fermi level depends much on the projection."], "structure": {"cell": {"a": 5.124, "c": 37.047}, "sites": [["La", "6c", 0, 0, 0.3543], ["La", "6c", 0, 0, 0.4433], ["Ni", "6c", 0, 0, 0.1112], ["Ni", "6c", 0, 0, 0.2227], ["Ni", "18h", 0.1666, 0.8334, 0.7242], ["Zn", "3a", 0, 0, 0], ["Zn", "9d", 0.5, 0, 0.5]], "relaxed_in": "r²SCAN", "starting_structure": "a guess, made by putting other elements into another crystal's structure, and relaxing or resizing it with learned potentials"}, "values": {"filled_shells": {"La 5d": {"electrons_per_atom": 2.7, "centre_eV": -2.64, "lower_mark_eV": -5.6, "upper_mark_eV": -0.6}, "La 4f": {"electrons_per_atom": 0.2, "centre_eV": -1.8, "lower_mark_eV": -3.7, "upper_mark_eV": -0.5}, "Ni 3d": {"electrons_per_atom": 8.9, "centre_eV": -1.78, "lower_mark_eV": -3.0, "upper_mark_eV": -0.7}, "Zn 3d": {"electrons_per_atom": 9.9, "centre_eV": -7.49, "lower_mark_eV": -7.9, "upper_mark_eV": -7.1}}, "states_at_the_fermi_level_per_eV_per_atom": 0.5, "mean_states_per_eV_per_atom_in_ranges_from_the_fermi_level": {"−1.5 to 0 eV": 1.59, "−0.3 to 0 eV": 0.56, "0 to 0.3 eV": 0.49, "0 to 1.5 eV": 0.64}, "shares_at_the_fermi_level_percent": {"Ni 3d": 48, "La 5d": 22, "La 4f": 3, "Zn 3d": 1, "the rest": 26}, "states_at_the_fermi_level_per_eV_per_atom_of_its_element": {"La 5d": 0.5, "La 4f": 0.064, "Ni 3d": 0.44, "Zn 3d": 0.014}}, "ground_state": {"method": "r²SCAN", "program": "our DFT code", "energy_above_hull_meV_per_atom": 46, "magnetic_order": "none"}, "notes_on_the_results": {"notes": ["Within 1.5 eV of the Fermi level the density of states, per eV and atom and averaged over about 0.1 eV, is highest (2.71) at the lower end of that range. Within 1.5 eV of the Fermi level it is lowest (0.46) at +0.10 eV."]}, "run_times": {"this_property": ["Our DFT code, r²SCAN single point with density of states (18 atoms, 8×8×8 k-mesh, 15×15×15 k-mesh for the density of states): 1.9 min on 16 vCPUs (Intel Xeon)."]}}